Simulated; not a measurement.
{"formula": "K2NaCaCl5", "space_group": "Cmc2_1", "property": "refractive index and optical absorption", "method": {"name": "r²SCAN+rVV10 by independent particles, moved to HSE06's gap, without excitons, local fields, phonons or spin–orbit coupling", "program": "dft", "known_error": "In our tests on 54 crystals with direct gaps over 1.2 eV, it missed the refractive index measured below the gap by 3% on average, while Abbe numbers were about a quarter too high, and absorption near the edge was often only half the measured."}, "notes": ["The onsets rest on HSE06's gap, which is too narrow in such halides, and leave out excitons, which lower a real edge and so take back part of that error. In our tests on five, that gap lay from 1.5 eV under the measured edge of absorption to 0.3 above it.", "The remaining notes are on the crystal's structure and ground state.", "The gap of a halide in r²SCAN+rVV10 is typically 25 to 35% too narrow, by our tests."], "caution": "The crystal's structure or ground state is in some doubt; see the notes after the results.", "values": {"refractive_index_at_long_wavelengths": 1.6, "electronic_permittivity": 2.56, "refractive_index_at_589_nm": 1.62, "refractive_index_at_589_nm_by_polarisation": {"along a": 1.62, "along b": 1.63, "along c": 1.61}, "birefringence_at_long_wavelengths": 0.013, "birefringence_at_589_nm": 0.014, "abbe_number": 48, "onset_of_direct_absorption_at_1_per_μm_eV": 6.49, "onset_above_band_gap_eV": 0.08, "onset_of_direct_absorption_at_10_per_μm_eV": 7.29, "direct_absorption_at_589_nm_per_μm": 0, "efficiency_of_an_ideal_solar_cell_0.5_μm_thick_by_direct_absorption_percent": 0.0}, "structure": {"cell": {"a": 4.169, "b": 17.522, "c": 13.444}, "sites": [["K", "4a", 0, 0.0945, 0], ["K", "4a", 0, 0.1333, 0.3762], ["Na", "4a", 0, 0.4694, 0.2165], ["Ca", "4a", 0, 0.218, 0.6543], ["Cl", "4a", 0, 0.0682, 0.6113], ["Cl", "4a", 0, 0.2705, 0.017], ["Cl", "4a", 0, 0.3051, 0.2858], ["Cl", "4a", 0, 0.371, 0.6787], ["Cl", "4a", 0, 0.4948, 0.9018]], "relaxed_in": "r²SCAN+rVV10", "starting_structure": "a calculated one from the Alexandria database"}, "ground_state": {"method": "r²SCAN+rVV10", "program": "dft", "energy_above_hull_meV_per_atom": 36, "magnetic_order": "none"}, "notes_on_the_results": {"notes": ["Every transition is moved up by 0.77 eV, which makes the least direct gap 6.42 eV, as in HSE06. That is also its band gap, to within 0.02 eV.", "The transition across r²SCAN+rVV10's least direct gap, at Γ, is allowed: its Kane energy 2|p|²/m is 1.97 eV, as a mean over polarisations (2.1 along a, 0.00 along b and 3.8 along c). That is summed over the 3 transitions within about 0.03 eV of the lowest. Another strong transition lies only 0.12 eV higher, and isn't counted.", "Some polarisation reaches 1 per μm at 6.44 eV, and at 6.56 eV all of them do, a spread of 0.12 eV. By axis, it is first reached at 6.49 eV along a, 6.56 eV along b and 6.44 eV along c.", "Up to 13 eV, the mean ε₂, smoothed by 0.1 eV, has peaks of 3.2 at 8.4 eV and 3.6 at 10.0 eV.", "The remaining notes are on the crystal's structure and ground state.", "The crystal's relaxation moved far from the starting structure."]}, "run_times": {"this_property": ["HSE06 single point with band energies (18 atoms, 12 k-points, bands at 4 k-points): 43 s on 16 vCPUs (Intel Xeon).", "r²SCAN+rVV10 single point with independent-particle optics (18 atoms, 40 k-points, 20-point k-mesh for the optics, 177 bands, k·p interpolation between the k-points): 3.3 min on 4 vCPUs (Intel Xeon).", "r²SCAN+rVV10 single point with independent-particle optics (18 atoms, 40 k-points, 1 k-point for the optics, 65 empty bands): 1.8 min on 4 vCPUs (Intel Xeon).", "Together these used 32 vCPU-minutes."]}}